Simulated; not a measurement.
{"formula": "Hf2WMn3", "space_group": "R-3m", "property": "magnetic ground state among collinear orders", "method": {"name": "r²SCAN", "program": "dft", "known_error": "On metals of V to Ni other than oxides and halides in our tests, it told rightly whether a magnet has a net moment or is an antiferromagnet in 82 of 96, made strong magnets' net moments 14% too large on average, and gave moments to 13 of 22 that have no magnetic order. Its competing phases and elements may have used any of our builds. Put on one zero, their energies agreed within 0.13 meV per atom in nine of ten, but about one magnetic run in fifty ended in another state."}, "notes": ["The moments are spins alone, and a site's is that within a sphere whose radius is about 0.4 of its atom's shortest bond.", "The values with spin–orbit coupling rest on a further run, with no atom moved and the spins started along c. All the others leave it out.", "The polarisation is averaged over about 0.1 eV.", "Moments that are too large can reverse the polarisation's sign, as they do in iron.", "In our tests r²SCAN made most magnetic metals' net moments too large, a few by over half. A weak moment can be several times too large, and even a large one may not be real."], "caution": "Some of these results are doubtful; see the notes after them.", "values": {"magnetic_order": "ferromagnetic", "kind_of_order_is_decided_in_this_method": true, "net_moment_μB_per_formula_unit": 3.71, "magnetisation_T": 0.46, "site_moments_μB": {"Hf": -0.46, "W": -0.5, "Mn": 2.05}, "spin_polarisation_at_fermi_level_percent": 35, "with_spin_orbit": {"sizes_of_spin_moments_μB": {"Hf": 0.46, "W": 0.49, "Mn": 2.06}, "net_spin_moment_μB_per_formula_unit": 3.8}, "without_it_on_the_same_k_points": {"sizes_of_spin_moments_μB": {"Hf": 0.46, "W": 0.49, "Mn": 2.06}, "net_spin_moment_μB_per_formula_unit": 3.77}, "list_of_orders": [{"order": "parallel spins on Mn with W opposed", "energy_meV_per_magnetic_atom": 0}, {"order": "spins opposed in none of the Mn–Mn pairs at 2.58 Å and half at 4.29 Å", "energy_meV_per_magnetic_atom": 37}, {"order": "spins opposed in 1/3 of the Mn–Mn pairs at 2.58 Å and 2/3 at 4.29 Å", "energy_meV_per_magnetic_atom": 64}, {"order": "spins opposed in none of the Mn–Mn pairs at 2.58 Å and all at 4.29 Å", "energy_meV_per_magnetic_atom": 75}]}, "structure": {"cell": {"a": 5.169, "c": 12.072}, "sites": [["Hf", "6c", 0, 0, 0.3749], ["W", "3a", 0, 0, 0], ["Mn", "9d", 0.5, 0, 0.5]], "relaxed_in": "r²SCAN", "starting_structure": "a calculated one from the Alexandria database"}, "ground_state": {"method": "r²SCAN", "program": "dft", "energy_above_hull_meV_per_atom": 70}, "notes_on_the_results": {"notes": ["By their coarse meshes of k-points, the list's energies can be several meV off.", "The opposed moments on Hf and W are too small to count in the order's name, and over 0.5 μB they would make it ferrimagnetic.", "This is the lowest state found from 16 collinear starts. The list's distances and energies, per Mn, are from rougher runs with fewer k-points, on the structure relaxed from parallel spins. With the two compared states relaxed and with the full k-points, the best other state of short period (spins opposed in 2/3 of the pairs at 2.58 Å and 1/3 at 4.29 Å) lies 40 meV per Mn higher. An order that turns over less often, as with two layers up and two down, or unevenly, as with one spin in four, lies closer to parallel spins, at +35 meV per Mn with the full k-points, but isn't counted as the best other state. The list leaves out further states, from +78 up.", "The best other state, which lay at +78 meV per Mn in the rougher runs, has relaxed into a structure that differs from the ground state's by a strain of up to 4.3%. A start with parallel spins that is relaxed from there reaches no clearly lower form."]}}